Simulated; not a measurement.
{"formula": "Ag4Bi3InS8", "space_group": "R-3m", "property": "electric field gradients and quadrupole couplings", "method": {"name": "r²SCAN", "program": "dft", "known_error": "In our tests on 74 crystals, 83 quadrupole couplings of various elements lay typically 10% from the measured ones, and within 25% four times in five, though small ones can be far off."}, "notes": ["The gradients are for atoms at rest. Vzz is the tensor's principal value of largest size. A coupling is the size of eQVzz/h, for the isotope's tabulated quadrupole moment Q (Stone, IAEA, INDC(NDS)-0833, 2021, and for Bi arXiv:2503.19488). A site's number counts its element's sites in the structure's order. The gradients are calculated with harder PAW data than usual, which can change the gradients at elements other than Bi by about a tenth.", "Spin–orbit coupling is left out, which can move the gradients at and beside Bi and In. In our tests it moved some heavy elements' by next to nothing, and Bi's in Bi₂Se₃ by over half.", "The remaining notes are on the crystal's structure and ground state.", "r²SCAN puts Cu's and Ag's filled d levels too high, so such a compound's gap is typically 0.6 to 1.1 eV too narrow, and can close."], "values": {"sites": {"Ag1": {"Vzz_1e21_V_per_m2": 1.09, "asymmetry": 0.62}, "Ag2": {"Vzz_1e21_V_per_m2": 0.62, "asymmetry": 0.67}, "Bi": {"Vzz_1e21_V_per_m2": 3.83, "asymmetry": 0.16, "isotope": "209Bi", "quadrupole_coupling_size_MHz": 39.1, "highest_NQR_line_MHz": 6.5}, "In": {"Vzz_1e21_V_per_m2": 0.79, "asymmetry": 0.37, "isotope": "115In", "quadrupole_coupling_size_MHz": 14.8, "highest_NQR_line_MHz": 2.43}, "S1": {"Vzz_1e21_V_per_m2": 0.41, "asymmetry": 0.17, "isotope": "33S", "quadrupole_coupling_size_MHz": 0.68, "highest_NQR_line_MHz": 0.342}, "S2": {"Vzz_1e21_V_per_m2": 1.46, "asymmetry": 0.33, "isotope": "33S", "quadrupole_coupling_size_MHz": 2.45, "highest_NQR_line_MHz": 1.25}}}, "structure": {"cell": {"a": 7.938, "c": 19.074}, "sites": [["Ag", "3a", 0, 0, 0], ["Ag", "9e", 0.5, 0, 0], ["Bi", "9d", 0.5, 0, 0.5], ["In", "3b", 0, 0, 0.5], ["S", "6c", 0, 0, 0.2526], ["S", "18h", 0.1592, 0.8408, 0.5831]], "relaxed_in": "r²SCAN", "starting_structure": "a calculated one from the Alexandria database"}, "ground_state": {"method": "r²SCAN", "program": "dft", "energy_above_hull_meV_per_atom": 28, "magnetic_order": "none"}, "notes_on_the_results": {"notes": ["By Löwdin's projections, Bi's p orbital along the axis of Vzz holds 0.72 electrons, and the two across it 0.73 each on average. These counts move charge from anions to cations, so they compare only between sites with like neighbours, and to about 0.03 electron. In our tests an imbalance of under 0.2 electron followed the gradient poorly.", "At Ag1, Ag2, In, S1 and S2, a coarser mesh of k-points may change the gradient by up to a quarter, or by 0.04 × 10²¹ V/m² where it is small.", "The remaining notes are on the crystal's structure and ground state.", "The crystal's relaxation began in space group C2/m with 16 atoms in the primitive cell, and ended within 0.03 Å of the higher symmetry of space group R-3m."]}, "run_times": {"this_property": ["r²SCAN single point with electric field gradients, 2 runs (16 atoms, 800 eV cutoff): 46 s (300 k-points) and 1.8 min (8×8×8 k-mesh) on 16 vCPUs (AMD EPYC).", "r²SCAN single point (16 atoms, 700 k-points): 60 s on 16 vCPUs (AMD EPYC).", "Together these used 56 vCPU-minutes."]}}